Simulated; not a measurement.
{"material": "Ag2Te2O7", "space_group": "Imma (74)", "method": "Plane-wave PAW DFT in our DFT code, on a perfect, fully ordered crystal, which may really be disordered, or stable only at another pressure or temperature. The main method, r²SCAN, relaxed it at 0 K within its space group, and searched its primitive cell for a lower electronic or magnetic state. Its Fermi surface is in r²SCAN, PBEsol, LAK (the meta-GGA of Lebeda, Aschebrock and Kümmel), HSE06 and r²SCAN with spin–orbit coupling, all from that structure and any moments, with no further search. Spin–orbit coupling is left out unless it's named. The interpolated bands were cut into sheets at a row of energies, for a thermal mean at 295 K, and Chambers's formula was summed over the electrons' semiclassical orbits on them, without magnetic breakdown. Except in any section on phonons, the scattering isn't calculated. Every state is assumed to have either the same mean free path λ or the same relaxation time, whose size then cancels from the weak-field Hall coefficient.", "definitions": "The Hall tensor R is that of E = (R B) × J, and is negative for electrons. Its mean is a third of its trace. The Hall density is 1/|eR|, from that mean, and counts the carriers only for a single round pocket. ρλ is the resistivity times an equal path, and its mean is that of the mean conductivity. The Hall mobility is the size of the mean R over the mean resistivity, so in an anisotropic metal it mixes directions. It's left out where the anisotropy is extreme, or puts it above the mobility for every choice of axes. The ballistic conductance is per area of the named plane. x lies along a, y in the plane of a and b, and z at right angles to both.", "tests": "Our tests, as shares of a Hall tensor's largest component (or of 0.5e-10 m³/C, if that is more), for assumed scattering: in the main method, finer meshes and sheets moved about 4,000 metals' tensors at 0 K by a median 0.3%, about one in 100 by over 10%, and the worst by 56%. Our own sum over the triangles stands in for the orbits where the usual sheets failed, where ρλ differs over tenfold between directions, or where the tensors at 0 and 295 K lie very far apart. In PBEsol, VASP with BoltzTraP2 repeated 131 cells of up to 8 atoms within a median 2.5% for equal paths and 5% for equal times, though a tenth were over about 20% off, and the worst 73%. The finer settings moved the mean transverse magnetoresistance at 100 T nm by a median 0.3% of itself and up to 20%, where it's over 0.001%. HSE06's k-mesh is twice as coarse as the others', and neither it nor the phonons' meshes were tested.", "lab_check": "Our Hall coefficients missed their lab check, which was fixed beforehand for equal paths. In 15 nonmagnetic compounds at room temperature, two of them silicides and none an aluminide, the main method's differed from the measured ones by a median 59%, with one sign wrong, and 5 of 14 elements' signs were wrong too. For equal times the compounds' differed by 57%, with no sign wrong. With the phonons' own scattering they differed by 39%, with no sign wrong, in the 14 that gave a value. Most of the measurements are of films or were read off figures, and three doubtful ones were left out. Other studies of three of our worst misses, which we looked for only afterwards, differ from those used by up to tenfold and lie nearer to ours, so these figures may overstate our errors up to twofold.", "doubts": ["Some of these results are doubtful; see the notes after them."], "with_the_phonons'_scattering": "Its phonons weren't calculated, so its stability is unchecked too.", "Hall_coefficient_at_295_K_for_assumed_scattering_1e-10_m3_C": {"r²SCAN": {"equal_mean_free_paths": {"field along a": -78.9, "field along b": -57.3, "field along c": -146.0, "mean": -94.2}, "equal_relaxation_times": {"field along a": -482.0, "field along b": -420.0, "field along c": -371.0, "mean": -424.0}}, "PBEsol": {"equal_mean_free_paths": {"field along a": -16.0, "field along b": 3.02, "field along c": -35.0, "mean": -16.0}, "equal_relaxation_times": {"field along a": -190.0, "field along b": -148.0, "field along c": -158.0, "mean": -165.0}}, "r²SCAN with spin–orbit coupling": {"equal_mean_free_paths": {"field along a": -68.0, "field along b": -99.8, "field along c": -170.0, "mean": -112.0}, "equal_relaxation_times": {"field along a": -475.0, "field along b": -446.0, "field along c": -390.0, "mean": -437.0}}}, "no_result": {"LAK": "It has a gap, or at least no Fermi surface that could be resolved at 0 K.", "HSE06": "It has a gap, or at least no Fermi surface that could be resolved at 0 K."}, "its_mean_for_equal_paths": {"sign": "All 3 methods with a value have it negative, though they share that assumption.", "range_across_methods_1e-10_m3_C": 96.0, "as_percent_of_their_mean_size": 130.0}, "from_that_mean": {"r²SCAN": {"sign": "as of electrons", "Hall_density_1e22_per_cm3": 0.0663, "Hall_density_per_atom": 0.00852, "Hall_mobility_for_each_nm_of_path_cm2_V_s": 3.34}, "PBEsol": {"sign": "as of electrons", "Hall_density_1e22_per_cm3": 0.391, "Hall_density_per_atom": 0.0502, "Hall_mobility_for_each_nm_of_path_cm2_V_s": 1.23}, "r²SCAN with spin–orbit coupling": {"sign": "as of electrons", "Hall_density_1e22_per_cm3": 0.0555, "Hall_density_per_atom": 0.00713, "Hall_mobility_for_each_nm_of_path_cm2_V_s": 3.82}}, "by_band_in_r²SCAN_for_equal_paths": {"about": "The bands near the Fermi level, upwards in energy, but for those with next to no part. Two that a screw axis sticks together on a face of the zone count as one.", "bands": [{"percent_of_the_conductivity": 0.0, "part_of_the_mean_Hall_coefficient_1e-10_m3_C": 0.039}, {"percent_of_the_conductivity": 4.4, "part_of_the_mean_Hall_coefficient_1e-10_m3_C": 13.4}, {"percent_of_the_conductivity": 34.2, "part_of_the_mean_Hall_coefficient_1e-10_m3_C": 69.8}, {"percent_of_the_conductivity": 61.4, "part_of_the_mean_Hall_coefficient_1e-10_m3_C": -177.0}]}, "magnetoresistance": {"about": "The rise of the resistivity in a field, in % and to no finer than 0.001, for equal paths. It depends only on the field times the path. A mean is over fields and currents along x, y and z. These values have no lab check.", "transverse_mean": {"r²SCAN": {"100 T nm": 1.9, "1000 T nm": 72.0}, "PBEsol": {"100 T nm": 2.5, "1000 T nm": 70.0}, "r²SCAN with spin–orbit coupling": {"100 T nm": 1.6, "1000 T nm": 65.0}}, "longitudinal_mean": {"r²SCAN": {"100 T nm": 0.52, "1000 T nm": 4.2}, "PBEsol": {"100 T nm": 0.97, "1000 T nm": 11.0}, "r²SCAN with spin–orbit coupling": {"100 T nm": 0.32, "1000 T nm": 3.4}}, "in_r²SCAN_at_100_T_nm": {"field along x": {"current along x": 0.7, "current along y": 1.9, "current along z": 2.2}, "field along y": {"current along x": 1.6, "current along y": 0.51, "current along z": 1.5}, "field along z": {"current along x": 2.4, "current along y": 1.9, "current along z": 0.35}}}, "Fermi_surface": {"r²SCAN": {"rho_lambda_1e-16_ohm_m2": {"along a": 289.0, "along b": 209.0, "along c": 419.0, "mean": 282.0}, "mean_speed_1e5_m_s": 1.88, "ballistic_conductance_1e15_S_m2": {"(001)": 0.0195, "(100)": 0.0264, "(010)": 0.0327, "(110)": 0.0274, "(101)": 0.0245, "(011)": 0.0252, "(111)": 0.0257}}, "PBEsol": {"rho_lambda_1e-16_ohm_m2": {"along a": 140.0, "along b": 101.0, "along c": 164.0, "mean": 130.0}, "mean_speed_1e5_m_s": 1.89, "ballistic_conductance_1e15_S_m2": {"(001)": 0.0476, "(100)": 0.0558, "(010)": 0.0685, "(110)": 0.0573, "(101)": 0.0543, "(011)": 0.0564, "(111)": 0.056}}, "r²SCAN with spin–orbit coupling": {"rho_lambda_1e-16_ohm_m2": {"along a": 337.0, "along b": 214.0, "along c": 391.0, "mean": 294.0}, "mean_speed_1e5_m_s": 1.77, "ballistic_conductance_1e15_S_m2": {"(001)": 0.0201, "(100)": 0.0234, "(010)": 0.0316, "(110)": 0.0255, "(101)": 0.0234, "(011)": 0.025, "(111)": 0.0246}}}, "at_0_K": {"Hall_coefficient_1e-10_m3_C": {"r²SCAN": {"equal_mean_free_paths": {"field along a": 59.0, "field along b": 274.0, "field along c": 19.9, "mean": 118.0}, "equal_relaxation_times": {"field along a": -1580.0, "field along b": -1190.0, "field along c": -1100.0, "mean": -1290.0}}, "PBEsol": {"equal_mean_free_paths": {"field along a": -31.2, "field along b": 2.35, "field along c": -86.9, "mean": -38.6}, "equal_relaxation_times": {"field along a": -491.0, "field along b": -354.0, "field along c": -654.0, "mean": -499.0}}, "LAK": "It has a gap, or at least no Fermi surface that could be resolved at 0 K.", "HSE06": "It has a gap, or at least no Fermi surface that could be resolved at 0 K.", "r²SCAN with spin–orbit coupling": {"equal_mean_free_paths": {"field along a": -204.0, "field along b": -125.0, "field along c": -184.0, "mean": -171.0}, "equal_relaxation_times": {"field along a": -1520.0, "field along b": -1240.0, "field along c": -1190.0, "mean": -1320.0}}}, "largest_change_of_a_component_with_finer_meshes_and_sheets_in_r²SCAN": {"equal_mean_free_paths": {"1e-10_m3_C": 2.2, "percent_of_the_largest_component": 0.8}, "equal_relaxation_times": {"1e-10_m3_C": 2.9, "percent_of_the_largest_component": 0.2}}}, "copper_calculated_likewise": {"Hall_coefficient_at_295_K_1e-10_m3_C": {"with_the_phonons'_scattering": {"r²SCAN": -0.399, "PBEsol": -0.389, "RPBE": -0.477}, "equal_mean_free_paths": {"r²SCAN": -0.357, "PBEsol": -0.358, "LAK": -0.35, "HSE06": -0.375}, "equal_relaxation_times": {"r²SCAN": -0.452, "PBEsol": -0.453, "LAK": -0.444, "HSE06": -0.472}}, "transverse_magnetoresistance_at_100_T_nm_percent": {"r²SCAN": 0.027, "PBEsol": 0.027, "LAK": 0.027, "HSE06": 0.028}}, "structure_in_r²SCAN": {"conventional_cell": {"lengths_A": [7.3005, 10.2291, 7.5756], "angles_deg": [90.0, 90.0, 90.0]}, "primitive_vectors_A": [[-3.6503, 5.1146, 3.7878], [3.6503, -5.1146, 3.7878], [3.6503, 5.1146, -3.7878]], "fractional_sites": [["Ag", 0.0, 0.0, 0.0], ["Ag", 0.5, 0.0, 0.5], ["Ag", 0.5, 0.5, 0.5], ["Ag", 0.5, 0.0, 0.0], ["Te", 0.5, 0.5, 0.0], ["Te", 0.0, 0.5, 0.5], ["Te", 0.0, 0.0, 0.5], ["Te", 0.0, 0.5, 0.0], ["O", 0.0895, 0.8395, 0.25], ["O", 0.9105, 0.1605, 0.75], ["O", 0.3664, 0.2823, 0.084], ["O", 0.6983, 0.2823, 0.416], ["O", 0.3017, 0.7177, 0.584], ["O", 0.6336, 0.7177, 0.916], ["O", 0.6933, 0.7753, 0.3227], ["O", 0.9527, 0.3706, 0.1773], ["O", 0.0473, 0.2247, 0.418], ["O", 0.3067, 0.6294, 0.082], ["O", 0.3067, 0.2247, 0.6773], ["O", 0.0473, 0.6294, 0.8227], ["O", 0.9527, 0.7753, 0.582], ["O", 0.6933, 0.3706, 0.918]]}, "notes_on_the_results": {"doubts": ["In r²SCAN and r²SCAN with spin–orbit coupling its Fermi surface is small, so a slight shift of its bands or slight doping could change these values greatly.", "It has a gap, or nearly one, in LAK and HSE06, so it may be no metal. A hybrid's coarse mesh can open a false gap.", "In r²SCAN its ρλ differs 2-fold between directions, so a polycrystal's Hall coefficient can lie far from this mean."]}, "run_times": ["relaxation of the crystal in our DFT code, with no result as it ran out of memory: 1,247 s on 32 vCPUs (AMD EPYC 9755).", "relaxation of the crystal in our DFT code, with no result as it ran out of memory: 946 s on 60 vCPUs (AMD EPYC).", "r²SCAN relaxation of the crystal, with a search for lower electronic states, in our DFT code (22 atoms): 134 s on 32 vCPUs (Intel Xeon).", "r²SCAN Fermi sheets at 295 K, with their orbits in a magnetic field, in our DFT code (22 atoms): 294 s on 16 vCPUs (Intel Xeon).", "r²SCAN Fermi sheets at 0 K, with their orbits in a magnetic field, in our DFT code, 2 runs (22 atoms): 119 to 192 s each on 16 vCPUs (AMD EPYC, AMD EPYC 9755).", "PBEsol Fermi sheets at 295 K, with their orbits in a magnetic field, in our DFT code (22 atoms): 473 s on 16 vCPUs (Intel Xeon).", "PBEsol Fermi sheets at 0 K, with their orbits in a magnetic field, in our DFT code (22 atoms): 114 s on 16 vCPUs (AMD EPYC 9755).", "LAK Fermi sheets at 295 K, with their orbits in a magnetic field, in our DFT code (22 atoms): 161 s on 16 vCPUs (Intel Xeon).", "LAK Fermi sheets at 0 K, with their orbits in a magnetic field, in our DFT code (22 atoms): 84 s on 16 vCPUs (Intel Xeon).", "HSE06 Fermi sheets at 295 K, with their orbits in a magnetic field, in our DFT code (22 atoms): 963 s on 16 vCPUs (Intel Xeon).", "HSE06 Fermi sheets at 0 K, with their orbits in a magnetic field, in our DFT code (22 atoms): 456 s on 16 vCPUs (AMD EPYC).", "r²SCAN with spin–orbit coupling Fermi sheets at 295 K, with their orbits in a magnetic field, in our DFT code (22 atoms): 602 s on 16 vCPUs (Intel Xeon).", "r²SCAN with spin–orbit coupling Fermi sheets at 0 K, with their orbits in a magnetic field, in our DFT code (22 atoms): 249 s on 16 vCPUs (AMD EPYC)."]}